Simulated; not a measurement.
{"series": "Knocking atoms off Si(110), with one H on each top Si atom, then modified (added HCl: 1 in the cell, or 0.8 per nm²), along the normal", "what_changes": "the kicked atoms", "about": "These values are gathered from the members' own records, and the series may have further members that aren't given here. A pair of members is compared in the methods that have both. The methods disagree on it if two put it in opposite orders, each by more than any stated margin, and it's otherwise too close to tell if one is within that margin. Signs are counted likewise. A percentage is null where the mean size is within the margin. Agreement between methods doesn't show that they're right.", "quantities": [{"quantity": "the least kick that takes it off, in eV", "methods_and_checks": ["Molecular dynamics in r²SCAN in VASP, on few k-points, with each threshold found to within 3%. Where surfaces are compared, each has one site, chosen for its few bonds to the host, and beside a foreign atom if any is. It needn't be the easiest site. A group's atoms all get the same velocity, and the threshold for a recoil of just one of them could be quite different. A sample was searched again in other functionals. Three thresholds in r²SCAN were checked against electron-beam damage. A threshold's largest part is the energy to free an atom, which was checked by 24 elements' cohesive energies, without zero-point or spin–orbit terms. In r²SCAN those are a mean of 0.36 eV (6%) off, and the differences between elements 0.51 eV (25%), of which 94% have the right sign. The three thresholds meet the marks that were set beforehand, but those differences miss theirs, of 20%, so a comparison between elemental solids is rough."], "members": [{"member": "Cl from atom 84, with 1 bond to Si", "r²SCAN": 5.05}, {"member": "H from atom 85, with 1 bond to Si", "r²SCAN": 3.77}, {"member": "SiCl from atom 63, with 3 bonds to Si", "r²SCAN": 10.3}, {"member": "SiH₂ from atom 62, with 2 bonds to Si", "r²SCAN": 6.54}]}, {"quantity": "the frozen removal energy, in eV", "methods_and_checks": ["In VASP, on few k-points. The energy to take the kicked atoms far away with every atom frozen, theirs and the slab's, as single points on the r²SCAN structure. The slab and the free atoms are each neutral, and each the lowest that a few starting spins led to. The other methods start from r²SCAN's electronic states, and only rVV10 has long-range dispersion. Nothing relaxes, so it's more than a desorption energy. It can't be measured."], "members": [{"member": "Cl from atom 84, with 1 bond to Si", "r²SCAN": 4.13, "r²SCAN+rVV10": 4.25, "PBEsol": 4.41, "RPBE": 3.79, "HSE06": 4.12}, {"member": "H from atom 85, with 1 bond to Si", "r²SCAN": 3.64, "r²SCAN+rVV10": 3.65, "PBEsol": 3.65, "RPBE": 3.48, "HSE06": 3.63}, {"member": "SiCl from atom 63, with 3 bonds to Si", "r²SCAN": 6.64, "r²SCAN+rVV10": 6.9, "PBEsol": 6.62, "RPBE": 5.7, "HSE06": 6.65}, {"member": "SiH₂ from atom 62, with 2 bonds to Si", "r²SCAN": 5.3, "r²SCAN+rVV10": 5.47, "PBEsol": 5.3, "RPBE": 4.63, "HSE06": 5.25}], "agreement": {"margin": 0.1, "all methods": {"on_each_member's_sign": {"agree": 4, "disagree": 0}, "on_each_pair's_order": {"agree": 6, "disagree": 0}}, "r²SCAN+rVV10 against r²SCAN": {"on_each_member's_sign": {"agree": 4, "disagree": 0}, "on_each_pair's_order": {"agree": 6, "disagree": 0}, "mean_difference": 0.14, "mean_absolute_difference_as_percent_of_the_mean_size": 2.8, "mean_absolute_difference_in_changes_between_members_as_percent_of_their_mean_size": 7.9}, "PBEsol against r²SCAN": {"on_each_member's_sign": {"agree": 4, "disagree": 0}, "on_each_pair's_order": {"agree": 6, "disagree": 0}, "mean_difference": 0.0675, "mean_absolute_difference_as_percent_of_the_mean_size": 1.6, "mean_absolute_difference_in_changes_between_members_as_percent_of_their_mean_size": 8.9}, "RPBE against r²SCAN": {"on_each_member's_sign": {"agree": 4, "disagree": 0}, "on_each_pair's_order": {"agree": 6, "disagree": 0}, "mean_difference": -0.527, "mean_absolute_difference_as_percent_of_the_mean_size": 10.7, "mean_absolute_difference_in_changes_between_members_as_percent_of_their_mean_size": 26.3}, "HSE06 against r²SCAN": {"on_each_member's_sign": {"agree": 4, "disagree": 0}, "on_each_pair's_order": {"agree": 6, "disagree": 0}, "mean_difference": -0.015, "mean_absolute_difference_as_percent_of_the_mean_size": 0.4, "mean_absolute_difference_in_changes_between_members_as_percent_of_their_mean_size": 1.8}}}]}